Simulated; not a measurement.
{"formula": "NiSi", "space_group": "Pnma", "property": "core-level shift in X-ray photoemission", "of": {"line": "Si 2p", "reference": "silicon, in space group 227"}, "method": {"name": "r²SCAN without spin–orbit coupling, with a core electron lifted to the Fermi level on one atom in a supercell of 64 atoms, and the valence electrons relaxed (ΔSCF). Our own script subtracts the reference crystal's result", "program": "VASP 6.6.1, with our DFT code and pydefect 0.10.1 for a charged supercell's images", "known_error": "In our tests on 43 lines of metals it missed the measured shifts by 0.3 eV on average, and Pd's and Pt's in intermetallics were about 0.6 too high."}, "notes": ["The reference is counted from its valence band's top, so the shift is higher than it would be from its Fermi level, by up to its gap. The reference's hole is corrected for its periodic images, and that is subtracted with it.", "A positive shift is a higher binding energy than the reference's. The initial-state part is from the level's depth in the ground state, and the screening part is positive where the hole is screened less well than in the reference. Satellites, vibrations and surfaces are left out.", "The level's depth is from the crystal's own cell, and the screening part from two runs of the supercell with the same settings, with the hole and without. There the hole's atom is a species of its own, and the others may have softer PAW files.", "The reference was calculated at its measured structure."], "caution": "The crystal's structure or ground state is in some doubt; see the notes after the results.", "values": {"binding_energy_from_the_fermi_level_eV": 99.33, "binding_energy_shift_eV": 0.54, "initial_state_part_eV": 0.9, "screening_part_eV": -0.36, "counted_from": "the Fermi level", "reference_counted_from": "the valence band's top"}, "structure": {"cell": {"a": 5.104, "b": 3.354, "c": 5.558}, "sites": [["Ni", "4c", 0.0078, 0.25, 0.1888], ["Si", "4c", 0.1787, 0.25, 0.5841]], "relaxed_in": "r²SCAN", "starting_structure": "a measured one from the Crystallography Open Database"}, "ground_state": {"method": "r²SCAN", "program": "our DFT code", "energy_above_hull_meV_per_atom": 0, "magnetic_order": "none"}, "notes_on_the_results": {"notes": ["The remaining notes are on the crystal's structure and ground state.", "Learned potentials relaxed some other structures of this formula and put them higher, and DFT didn't calculate them, so one may still be lower."]}, "run_times": {"this_property": ["Our DFT code, r²SCAN DFPT permittivity and Born charges with their ground state (2 atoms, 9×9×9 k-mesh, 9×9×9 k-mesh for the density and further k-points of its own for the field's response): 3 s on 4 vCPUs (AMD EPYC).", "pydefect, image-charge correction: 2 s on 4 vCPUs (AMD EPYC).", "Its runs, timed or not, include those on its reference."]}}